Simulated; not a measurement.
{"formula": "Pd7InBi2Sb2", "space_group": "C2/m", "property": "Bader charges", "method": {"name": "r²SCAN, with Bader's analysis of the density", "program": "our DFT code", "known_error": "In our tests on over 100 crystals, our DFT code's and VASP's mean charges of an element differed by 0.01 e in the median, and by about 0.3 e at most, in perchlorates, where our DFT code's match a calculation with all the electrons."}, "notes": ["Sites are numbered by element in the order of the structure's list, and are given only where an element's atoms differ by 0.05 e or more.", "A Bader charge is not an oxidation state: in a salt it's usually smaller, and in an alloy it also counts how the atoms share the space.", "Our own script averages the atoms' charges, and gives any maximum of the density on a bond between two like atoms of a non-metal or metalloid to those atoms.", "Electrons between the atoms, as in an electride, count as an atom's unless the density has a maximum there.", "The values leave out spin–orbit coupling."], "values": {"mean_charges_e": {"Pd": -0.36, "In": 0.81, "Bi": 0.42, "Sb": 0.44}, "charges_of_unlike_sites_e": {"Pd1": -0.33, "Pd2": -0.45, "Pd3": -0.32}, "mean_basin_volumes_Å3": {"Pd": 18.6, "In": 15.0, "Bi": 26.3, "Sb": 24.6}}, "structure": {"cell": {"a": 5.722, "b": 5.73, "c": 15.166, "beta": 96.35}, "sites": [["Pd", "2a", 0, 0, 0], ["Pd", "4i", 0.1329, 0, 0.4177], ["Pd", "8j", 0.2112, 0.2501, 0.868], ["In", "2b", 0, 0.5, 0], ["Bi", "4i", 0.3666, 0, 0.59], ["Sb", "4i", 0.0712, 0, 0.2427]], "relaxed_in": "r²SCAN", "starting_structure": "a calculated one from the Alexandria database"}, "ground_state": {"method": "r²SCAN", "program": "our DFT code", "energy_above_hull_meV_per_atom": 72, "magnetic_order": "none"}, "run_times": {"this_property": ["Our DFT code, r²SCAN single point with Bader charges (12 atoms, 405 k-points): 12 s on 16 vCPUs (AMD EPYC)."]}}